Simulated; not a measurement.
{"formula": "Ba2Fe2OSe2F2", "space_group": "I4/mmm", "property": "orbital make-up of the electronic states", "method": {"name": "r²SCAN, with Löwdin's projections of the states", "program": "our DFT code", "known_error": "In our tests on 61 crystals, our DFT code and VASP agreed within 0.05 eV on a centre and 1 point on a share nine times in ten, but another choice of orbitals often changes a share by 10 to 60% of itself, and typically moves a centre by 0.1 eV, or by 0.3 for an early metal's d and 0.7 for a metal's p."}, "notes": ["Our DFT code projects the states on free atoms' orbitals, made orthogonal by Löwdin's method, and our own script averages over energy, so counts and shares are approximate.", "A shell's centre is the mean energy of the middle 80% of its filled states, over all its element's atoms, and its marks are the means around their 10% and 90% points. Its count includes its share of the bonds, so a formally empty shell has one too.", "What a shell has below the lowest energy that is counted, as in the 2s bands of N, O and F, is left out, so its count can be short.", "Energies are from the valence-band top, and states are counted down to −12 eV, or −17 for Ba 5p. A shell may have gaps between its marks, so its centre is a mean and needn't be a level. Weight in a distant band can pull a mark far out, and the centre too.", "The shares of the highest filled and the lowest empty state are means over any states that are degenerate with them. Those within 0.3 eV can differ, since a flatter band nearby can outweigh that state.", "The rest of the states lies in shells that aren't named, such as most elements' outer s, or in no orbital, as between the atoms. Most metals' empty p shells aren't projected on, so their neighbours' counts and shares take in part of that weight.", "The empty d shell of Ba is projected on for the shares, and not for the counts.", "The d shell of Ba is wide enough to take in part of the neighbours' states, so its weight in the filled states can be too high.", "These states are calculated without spin–orbit coupling, which would split Ba 5p and Se 4p.", "The remaining notes are on the crystal's structure and ground state.", "r²SCAN can choose the wrong magnetic order, or give one to a crystal that really has none.", "r²SCAN puts the magnetic metals Cr, Fe and Co too low in energy beside many of their compounds, so this crystal's energy above the hull may be too high."], "caution": "The crystal's structure or ground state is in some doubt; see the notes after the results.", "structure": {"cell": {"a": 4.175, "c": 19.726}, "sites": [["Ba", "4e", 0, 0, 0.1695], ["Fe", "4c", 0, 0.5, 0], ["O", "2a", 0, 0, 0], ["Se", "4e", 0, 0, 0.4116], ["F", "4d", 0, 0.5, 0.25]], "relaxed_in": "r²SCAN", "starting_structure": "a measured one from the Crystallography Open Database"}, "values": {"filled_shells": {"Ba 5p": {"electrons_per_atom": 6.0, "centre_eV": -12.83, "lower_mark_eV": -13.5, "upper_mark_eV": -11.5}, "Fe 3d": {"electrons_per_atom": 6.3, "centre_eV": -3.05, "lower_mark_eV": -5.3, "upper_mark_eV": -0.4}, "O 2p": {"electrons_per_atom": 5.2, "centre_eV": -4.7, "lower_mark_eV": -6.6, "upper_mark_eV": -1.8}, "Se 4p": {"electrons_per_atom": 5.1, "centre_eV": -2.87, "lower_mark_eV": -4.9, "upper_mark_eV": -1.1}, "F 2p": {"electrons_per_atom": 5.7, "centre_eV": -5.43, "lower_mark_eV": -5.8, "upper_mark_eV": -4.9}}, "shares_within_0.3_eV_of_the_valence_band_top_percent": {"Fe 3d": 90, "Se 4p": 5, "Ba 5d": 1, "O 2p": 1, "the rest": 3}, "shares_within_0.3_eV_of_the_conduction_band_bottom_percent": {"Fe 3d": 88, "O 2p": 7, "Se 4p": 2, "the rest": 3}, "shares_of_the_highest_filled_state_percent": {"Fe 3d": 96, "Se 4p": 2, "the rest": 2}, "shares_of_the_lowest_empty_state_percent": {"Fe 3d": 85, "O 2p": 7, "Se 4p": 3, "the rest": 4}}, "ground_state": {"method": "r²SCAN", "program": "our DFT code", "energy_above_hull_meV_per_atom": 31, "magnetic_order": "antiferromagnetic"}, "notes_on_the_results": {"notes": ["The highest energy at which Ba 5p holds most of the states is −12.04 eV, and the next band begins 5.00 eV above that.", "The remaining notes are on the crystal's structure and ground state.", "Without a U, the gap in r²SCAN of a compound with moments on an open d shell can be several times too narrow."]}, "run_times": {"this_property": ["Our DFT code, r²SCAN single point with density of states, 2 runs (36 atoms, 48 k-points, 294-point k-mesh for the density of states, spin-polarised): 3.0 to 3.7 min each on 16 vCPUs (AMD EPYC).", "Of these, the runs added for the analysis of the shells (methods run: r²SCAN) used 49 vCPU-minutes.", "Of these, the runs added for the analysis of the band edges (methods run: r²SCAN) used 59 vCPU-minutes.", "A calculation may also rest on runs that weren't added for it."]}}